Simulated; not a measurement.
{"formula": "Ba5Ca2", "space_group": "C2/c", "property": "electric field gradients and quadrupole couplings", "method": {"name": "r²SCAN", "program": "dft", "known_error": "In our tests on 74 crystals, none a known magnet or with a U, 83 quadrupole couplings lay typically 10% from the measured ones, but small ones can be far off, and in four salts with nearly degenerate d orbitals Fe's Mössbauer splittings were mostly 1.6 to 3 times too large."}, "notes": ["The gradients are those of the magnetic state, whose order, uneven filling of the orbitals or slight distortion can give a site a gradient or an asymmetry that the structure's symmetry forbids."], "caution": "Some of these results are doubtful; see the notes after them.", "structure": {"cell": {"a": 19.444, "b": 7.677, "c": 11.119, "beta": 92.54}, "sites": [["Ba", "4e", 0, 0.1652, 0.25], ["Ba", "8f", 0.1378, 0.1668, 0.9637], ["Ba", "8f", 0.214, 0.3472, 0.3252], ["Ca", "8f", 0.0669, 0.3413, 0.6124]], "relaxed_in": "r²SCAN", "starting_structure": "a calculated one from the Alexandria database"}, "values": {"sites": null}, "ground_state": {"method": "r²SCAN", "program": "dft", "energy_above_hull_meV_per_atom": 15, "magnetic_order": "antiferromagnetic", "kind_of_order_is_decided_in_this_method": false}, "notes_on_the_results": {"notes": ["The gradients are for atoms at rest. Vzz is the tensor's principal value of largest size, in 10²¹ V/m², and η its asymmetry. C_Q is the size of eQVzz/h, for ¹³⁷Ba, which has spin 3/2 and Q = +236 mb (Stone, IAEA, INDC(NDS)-0833, 2021). A site's number counts its element's sites in the structure's order. None is given as a value, since a gradient at Ba didn't settle.", "The gradient at Ba1 didn't settle, since its Vzz of about +4.47 changes by 1.24 on a coarser mesh of k-points.", "The gradient at Ba2 didn't settle, since its Vzz of about +3.61 changes by 1.38 on a coarser mesh of k-points.", "The gradient at Ba3 didn't settle, since its Vzz of about +2.99 changes by 1.55 on a coarser mesh of k-points.", "Vzz at other sites: Ca −0.36 to +0.30. Vzz at Ca is unsure, since it changes much with the k-points.", "At another element's site that isn't called unsure, a coarser mesh of k-points may change the gradient by up to a quarter, or by 0.04 × 10²¹ V/m² where it is small.", "The remaining notes are on the crystal's structure and ground state.", "Another structure of this formula, one from Alexandria in space group I4/mmm, lies 7 meV per atom below the crystal.", "Only some starts reach its moments, and DFT often gives such a metal moments that the real one lacks, so this one's may not be real.", "In the search of magnetic orders, one start lost its moments as it relaxed, and ended about 45 meV per atom below the ground state that is given, in another structure. So the crystal has a lower form.", "In its magnetic order, a distortion strains the crystal by up to 0.7% and shifts atoms by up to 0.06 Å, which is averaged out in the structure that is given."]}, "run_times": {"this_property": ["r²SCAN single point with electric field gradients, with its SCF unconverged, 4 runs (28 atoms, spin-polarised): from 9.6 min (48 k-points) to 43 min (72 k-points) on 16 vCPUs, summing to 99 min.", "r²SCAN single point with electric field gradients, 2 runs (28 atoms, spin-polarised): 33 min (48 k-points) and 44 min (72 k-points) on 32 vCPUs (Intel Xeon).", "Together these used 67 vCPU-hours."]}}